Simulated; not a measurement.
{"formula": "Li2PbF6", "space_group": "P-31m", "property": "refractive index and optical absorption", "method": {"name": "r²SCAN by independent particles, moved to HSE06's gap, without excitons, local fields, phonons or spin–orbit coupling", "program": "dft", "known_error": "In our tests on 54 crystals with direct gaps over 1.2 eV, it missed the refractive index measured below the gap by 3% on average, while Abbe numbers were about a quarter too high, and absorption near the edge was often only half the measured."}, "notes": ["If p, d or f levels of Pb form a band edge, spin–orbit coupling mixes them, which can brighten a weak or forbidden transition, though not one that parity forbids.", "The onsets rest on HSE06's gap, which is too narrow in such halides, and leave out excitons, which lower a real edge and so take back part of that error. In our tests on five, that gap lay from 1.5 eV under the measured edge of absorption to 0.3 above it.", "The remaining notes are on the crystal's structure and ground state.", "The gap of a halide in r²SCAN is typically 25 to 35% too narrow, by our tests."], "caution": "The crystal's structure or ground state is in some doubt; see the notes after the results.", "structure": {"cell": {"a": 5, "c": 4.667}, "sites": [["Li", "2c", "1/3", "2/3", 0], ["Pb", "1b", 0, 0, 0.5], ["F", "6k", 0.338, 0, 0.2392]], "relaxed_in": "r²SCAN", "starting_structure": "a calculated one, made by putting other elements into a structure from the Materials Project or the Crystallography Open Database and relaxing it with the learned potential PET-OMat"}, "values": {"refractive_index_at_long_wavelengths": 1.56, "electronic_permittivity": 2.43, "refractive_index_at_589_nm": 1.58, "birefringence_at_long_wavelengths": 0.002, "birefringence_at_589_nm": 0.002, "abbe_number": 45, "onset_of_direct_absorption_at_1_per_μm_eV": 5.48, "onset_above_band_gap_eV": 0.1, "onset_of_direct_absorption_at_10_per_μm_eV": 5.76, "direct_absorption_at_589_nm_per_μm": 0, "efficiency_of_an_ideal_solar_cell_0.5_μm_thick_by_direct_absorption_percent": 0.0}, "ground_state": {"method": "r²SCAN", "program": "dft", "energy_above_hull_meV_per_atom": 0, "magnetic_order": "none"}, "notes_on_the_results": {"notes": ["Every transition is moved up by 1.45 eV, which makes the least direct gap 5.46 eV, as in HSE06. The band gap in HSE06 is 5.39 eV, and without phonons nothing is absorbed between the two.", "The transition across r²SCAN's least direct gap, at Γ, is weak: its Kane energy 2|p|²/m is 0.80 eV, as a mean over polarisations (0.00 across c and 2.4 along c). The first transition at that point whose mean Kane energy is 1 eV or more lies 0.09 eV higher.", "The polarisations' onsets lie close together: their spread, from where one reaches 1 per μm to where all do, is 0.08 eV.", "Up to 12 eV, the mean ε₂, smoothed by 0.1 eV, has peaks of 1.8 at 6.7 eV, 1.4 at 7.3 eV and 3.4 at 8.6 eV.", "The remaining notes are on the crystal's structure and ground state.", "Learned potentials relaxed some other structures of this formula and put them higher, and DFT didn't calculate them, so one may still be lower."]}, "run_times": {"this_property": ["HSE06 single point with band energies (9 atoms, 4×4×4 k-mesh, bands at 1 k-point): 9 s on 16 vCPUs (Intel Xeon).", "r²SCAN single point with independent-particle optics (9 atoms, 6×6×6 k-mesh, 56 bands, k·p interpolation between the k-points): 20 s on 4 vCPUs (Intel Xeon).", "r²SCAN single point with independent-particle optics (9 atoms, 6×6×6 k-mesh, 1 k-point for the optics, 15 empty bands): 11 s on 4 vCPUs (Intel Xeon).", "Together these used 4.5 vCPU-minutes."]}}